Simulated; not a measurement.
{"formula": "Mn3Pt12Al", "space_group": "P4/mmm", "property": "orbital make-up of the electronic states", "method": {"name": "r²SCAN, with Löwdin's projections of the states", "program": "our DFT code", "known_error": "In our tests on 61 crystals, our DFT code and VASP agreed within 0.05 eV on a centre and 1 point on a share nine times in ten, but another choice of orbitals often changes a share by 10 to 60% of itself, and typically moves a centre by 0.1 eV, or by 0.3 for an early metal's d and 0.7 for a metal's p."}, "notes": ["Our DFT code projects the states on free atoms' orbitals, made orthogonal by Löwdin's method, and our own script averages over energy, so counts and shares are approximate.", "A shell's centre is the mean energy of the middle 80% of its filled states, over all its element's atoms, and its marks are the means around their 10% and 90% points. Its count includes its share of the bonds, so a formally empty shell has one too.", "Energies are from the Fermi level, and states are counted down to −12 eV, or −17 for Al 3p. A shell may have gaps between its marks, so its centre is a mean and needn't be a level. Weight in a distant band can pull a mark far out, and the centre too.", "Densities of states are of both spins, and are converged to about 5%, except beside narrow peaks and in dips. Those at the Fermi level are averaged over about 0.1 eV, so beside a steep edge they take in its tail.", "The rest of the states lies in shells that aren't named, such as most elements' outer s, or in no orbital, as between the atoms. Most metals' empty p shells aren't projected on, so their neighbours' counts and shares take in part of that weight.", "These states are calculated without spin–orbit coupling, which would split Pt 5d.", "The remaining notes are on the crystal's structure and ground state.", "r²SCAN can give a metal moments that are too large, or that the real one lacks, and can choose the wrong order."], "structure": {"cell": {"a": 3.906, "c": 15.606}, "sites": [["Mn", "1a", 0, 0, 0], ["Mn", "2g", 0, 0, 0.2506], ["Pt", "1c", 0.5, 0.5, 0], ["Pt", "1d", 0.5, 0.5, 0.5], ["Pt", "2h", 0.5, 0.5, 0.2513], ["Pt", "4i", 0, 0.5, 0.1254], ["Pt", "4i", 0, 0.5, 0.3769], ["Al", "1b", 0, 0, 0.5]], "relaxed_in": "r²SCAN", "starting_structure": "a calculated one from the Alexandria database"}, "values": {"filled_shells": {"Mn 3d": {"electrons_per_atom": 5.5, "centre_eV": -2.86, "lower_mark_eV": -5.2, "upper_mark_eV": -0.9}, "Pt 5d": {"electrons_per_atom": 9.0, "centre_eV": -3.52, "lower_mark_eV": -6.0, "upper_mark_eV": -1.0}, "Al 3p": {"electrons_per_atom": 2.1, "centre_eV": -5.07, "lower_mark_eV": -8.0, "upper_mark_eV": -1.6}}, "states_at_the_fermi_level_per_eV_per_atom": 0.73, "mean_states_per_eV_per_atom_in_ranges_from_the_fermi_level": {"−1.5 to 0 eV": 0.97, "−0.3 to 0 eV": 0.68, "0 to 0.3 eV": 0.66, "0 to 1.5 eV": 0.32}, "shares_at_the_fermi_level_percent": {"Pt 5d": 82, "Mn 3d": 5, "Al 3p": 1, "the rest": 12}, "states_at_the_fermi_level_per_eV_per_atom_of_its_element": {"Mn 3d": 0.2, "Pt 5d": 0.8, "Al 3p": 0.094}}, "ground_state": {"method": "r²SCAN", "program": "our DFT code", "energy_above_hull_meV_per_atom": 5, "magnetic_order": "ferromagnetic"}, "notes_on_the_results": {"notes": ["Within 1.5 eV of the Fermi level the density of states, per eV and atom and averaged over about 0.1 eV, is highest (1.38) at −0.85 eV. Within 1.5 eV of the Fermi level it is lowest (0.12) at +1.10 eV."]}, "run_times": {"this_property": ["Our DFT code, r²SCAN single point with density of states (16 atoms, 243 k-points, 1,445-point k-mesh for the density of states, spin-polarised): 89 s on 16 vCPUs (AMD EPYC)."]}}